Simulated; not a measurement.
{"formula": "Mg2TiRh5B2", "space_group": "P4/mbm", "property": "electron–phonon coupling and superconductivity", "method": {"name": "Harmonic phonons and their coupling to the electrons by linear response in r²SCAN, without spin–orbit coupling, and then the isotropic Eliashberg equations, with an assumed μ* of 0.13, the conventional value (arXiv:cond-mat/9604124), which we take at the phonons' root mean square energy", "program": "dft", "known_error": "In our tests on 39 superconductors it gave 0.3 to 5.5 times the measured transition temperature, and typically 1.3 times, on 20 its λ was typically 1.5 times the value inferred from experiment, and a few metals that hardly superconduct, or don't, got transitions of up to 12 K."}, "notes": ["The mesh of phonons stands for a supercell 11 Å wide. The electrons' smearing of 0.4 eV, with which the phonons were calculated, can hide a weak charge-density wave. For the sums over the Fermi surface, the phonons and their coupling were interpolated onto a much denser mesh.", "A transition temperature of zero means that none was found down to 0.1 K."], "caution": "Some of these results are doubtful; see the notes after them.", "structure": {"cell": {"a": 9.388, "c": 2.936}, "sites": [["Mg", "4g", 0.1764, 0.6764, 0], ["Ti", "2a", 0, 0, 0], ["Rh", "2c", 0, 0.5, 0.5], ["Rh", "8j", 0.071, 0.2163, 0.5], ["B", "4g", 0.3764, 0.8764, 0]], "relaxed_in": "r²SCAN", "starting_structure": "a calculated one from the Materials Cloud three-dimensional crystals database, as copied in the data set Massive Atomic Diversity"}, "values": {"electron_phonon_coupling_lambda": 0.17, "lambda_by_the_element_that_moves": {"Mg": 0.02, "Ti": 0.02, "Rh": 0.1, "B": 0.03}, "three_lowest_branches_share_of_lambda_percent": 7, "most_strongly_coupled_share_of_the_zone_that_gives_half_of_lambda_percent": 28, "superconducting_temperature_K": 0.0, "superconducting_temperature_at_other_mu_star_K": {"0.10": 0, "0.16": 0}, "superconducting_temperature_anisotropic_K": 0.0, "sommerfeld_coefficient_with_phonon_enhancement_mJ_per_K2_per_mol_of_formula_units": 5.8, "states_of_both_spins_at_fermi_level_per_eV_per_atom": 0.21, "plasma_energy_eV": 3.6, "root_mean_square_fermi_speed_1e6_m_per_s": 0.55, "coupling_weighted_logarithmic_mean_phonon_energy_meV": 22, "coupling_weighted_root_mean_square_phonon_energy_meV": 31, "lambda_times_mean_square_phonon_energy_meV2": 150, "phonon_energy_below_which_half_of_lambda_lies_meV": 20, "highest_phonon_energy_meV": 79}, "ground_state": {"method": "r²SCAN", "program": "dft", "energy_above_hull_meV_per_atom": 2, "magnetic_order": "none"}, "notes_on_the_results": {"notes": ["The density of states is averaged over much less than 0.1 eV, and a mean over that range differs from it.", "With an eighth of the points on the mesh for the Fermi surface, λ comes out 3% higher. The full mesh's density of states is within 3% of the converged one. The phonons' own mesh wasn't refined. At q = (0.5, 0, 0), q = (0.5, 0, 0.5), q = (0.5, 0.5, 0) and q = (0.5, 0.5, 0.5) in the reciprocal axes of the cell that is given, where a distortion would double the primitive cell, the phonons are merely interpolated, so an instability there could be missed."]}, "run_times": {"this_property": ["r²SCAN single point (20 atoms, 32 k-points): 14 s on 4 vCPUs (Intel Xeon).", "r²SCAN single point (20 atoms, 352 k-points): 10 s on 16 vCPUs (AMD EPYC).", "r²SCAN relaxation (20 atoms, 144 k-points, 4 steps): 10 s on 16 vCPUs (AMD EPYC).", "r²SCAN DFPT electron–phonon coupling with its ground state, Boltzmann resistivity and Eliashberg equations (20 atoms, 108 k-points, 4-point q-mesh, 2,048-point fine k- and q-mesh): 2.1 h on 60 vCPUs (Intel Xeon).", "Together these used 128 vCPU-hours."]}}